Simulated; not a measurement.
{"formula": "BaYAu2Ge2", "space_group": "P-3m1", "property": "Bader charges", "method": {"name": "r²SCAN, with Bader's analysis of the density", "program": "our DFT code", "known_error": "In our tests on over 100 crystals, our DFT code's and VASP's mean charges of an element differed by 0.01 e in the median, and by about 0.3 e at most, in perchlorates, where our DFT code's match a calculation with all the electrons."}, "notes": ["A Bader charge is not an oxidation state: in a salt it's usually smaller, and in an alloy it also counts how the atoms share the space.", "Our own script averages the atoms' charges, and gives any maximum of the density on a bond between two like atoms of a non-metal or metalloid to those atoms.", "Electrons between the atoms, as in an electride, count as an atom's unless the density has a maximum there.", "The values leave out spin–orbit coupling."], "values": {"mean_charges_e": {"Ba": 1.3, "Y": 1.81, "Au": -1.07, "Ge": -0.48}, "mean_basin_volumes_Å3": {"Ba": 28.0, "Y": 15.0, "Au": 27.5, "Ge": 24.0}}, "structure": {"cell": {"a": 4.507, "c": 8.295}, "sites": [["Ba", "1a", 0, 0, 0], ["Y", "1b", 0, 0, 0.5], ["Au", "2d", "1/3", "2/3", 0.3049], ["Ge", "2d", "1/3", "2/3", 0.7161]], "relaxed_in": "r²SCAN", "starting_structure": "a calculated one from the Alexandria database"}, "ground_state": {"method": "r²SCAN", "program": "our DFT code", "energy_above_hull_meV_per_atom": 8, "magnetic_order": "none"}, "run_times": {"this_property": ["Our DFT code, r²SCAN single point with Bader charges (6 atoms, 726 k-points): 21 s on 4 vCPUs (AMD EPYC)."]}}